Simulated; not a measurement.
{"formula": "Ba3U4N9", "space_group": "R-3m", "property": "band gap", "method": {"name": "HSE06, without phonons or spin–orbit coupling", "program": "dft", "known_error": "We have no test on such magnets, and in our tests on four magnetic dioxides of actinides HSE06 missed the measured gap by 0.3 eV on average."}, "notes": ["The least direct gap is taken within one spin.", "HSE06's band edges were sought on its k-mesh, at points where the ground state's bands lie at or near their edges, and where its own levels pointed to a narrower gap. So a place that symmetry doesn't fix is usually taken from those bands, and is only rough.", "HSE06 with spin–orbit coupling isn't set up here for magnets.", "Spin–orbit coupling, which is left out, splits a partly filled f shell, and may change this gap markedly.", "Coordinates of k are in the reciprocal axes of the conventional cell.", "The remaining notes are on the crystal's structure and ground state.", "A partly filled 5f shell has several states in r²SCAN, and a calculation can end in one that is up to 0.1 eV per atom above the lowest, with another gap and another ranking of the magnetic orders. In our tests, r²SCAN's volumes for metals with moments on uranium ran from 4% too small to 7% too large. In our tests against measurement, r²SCAN bound U₂N₃ too strongly, by 0.12 to 0.15 eV per atom, though it had UN's formation energy right.", "DFT can miss strong correlation in the 5f bands of uranium, so the real states at the Fermi level may be quite different.", "r²SCAN can give a metal moments that are too large, or that the real one lacks, and can choose the wrong order."], "caution": "Some of these results are doubtful; see the notes after them.", "values": {"band_gap_eV": 0.93, "gap_type": "indirect", "valence_top_at": "near k = (0.17, 0.33, 1.33)", "conduction_bottom_at": "zone-boundary point k = (0.5, 0, 0.5)", "least_direct_gap_eV": 0.99, "least_direct_gap_at": "zone-boundary point k = (0.5, 0, 0.5)", "band_gap_with_spin_orbit_eV": null}, "structure": {"cell": {"a": 6.151, "c": 25.243}, "sites": [["Ba", "3a", 0, 0, 0], ["Ba", "6c", 0, 0, 0.4224], ["U", "6c", 0, 0, 0.1549], ["U", "6c", 0, 0, 0.2835], ["N", "9e", 0.5, 0, 0], ["N", "18h", 0.1546, 0.8454, 0.7763]], "relaxed_in": "r²SCAN", "starting_structure": "a calculated one from the Alexandria database"}, "ground_state": {"method": "r²SCAN", "program": "dft", "energy_above_hull_meV_per_atom": 0, "band_gap_eV": 0.0, "band_gap_with_spin_orbit_eV": 0.0, "magnetic_order": "ferromagnetic", "kind_of_order_is_decided_in_this_method": false}, "notes_on_the_results": {"notes": ["Both edges belong to the majority spin.", "HSE06's state is the lower of two that were found with the d or f orbitals filled differently, by 4 meV per atom.", "The structure was relaxed as a metal's, since r²SCAN leaves it no gap.", "The remaining notes are on the crystal's structure and ground state.", "The ground state's moments on uranium are the spins alone, without the orbital moments that spin–orbit coupling brings. The real moments on uranium, and their order, may be quite different, and in many such metals they vanish.", "The magnetic order is undecided, since the lowest states are too close to rank with confidence.", "The ground state's bands, in r²SCAN, touch or overlap only slightly, and that functional can close a real gap.", "Spin–orbit coupling takes the ground state's density of states at the Fermi level from 0.17 to 0.27 per eV per atom."]}, "run_times": {"this_property": ["HSE06 single point with band energies (16 atoms, 108 k-points, bands at 6 k-points, spin-polarised): 14 min on 16 vCPUs (Intel Xeon).", "HSE06 single point with band energies, 2 runs (16 atoms, 108 k-points, spin-polarised): 7.1 min (bands at 6 k-points) and 7.1 min (bands at 7 k-points) on 32 vCPUs (Intel Xeon).", "PBEsol+U single point, 4 runs (16 atoms, 16 k-points, spin-polarised): 21 to 55 s each on 4 vCPUs (Intel Xeon), summing to 2.2 min.", "PBEsol+U search for the lowest filling of the orbitals (16 atoms, 16 k-points, spin-polarised, light settings): 2.5 min on 4 vCPUs (Intel Xeon).", "Together these used 12 vCPU-hours."]}}